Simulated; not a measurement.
{"formula": "KLuW2O8", "space_group": "C2/c", "property": "relaxed structure and ground state", "method": {"name": "r²SCAN", "program": "dft", "spin_orbit_shift_from": {"band gap": "r²SCAN+SOC", "formation energy": "r²SCAN+SOC"}, "in_general": "The crystal is relaxed with density functional theory in a plane-wave PAW code, using r²SCAN, a meta-GGA functional, with spin. DFT starts from a learned potential's guess (PET-MAD or PET-OMat) where that lies near the starting structure, and from the starting structure too where the guess goes far. A few collinear magnetic orders are tried wherever a moment survives, and the relaxation keeps the starting symmetry unless such an order lowers it. All this is at 0 K, for perfectly ordered crystals, without zero-point energy, spin–orbit coupling, a Hubbard U or long-range dispersion forces."}, "values": {"volume_Å3_per_atom": 12.85, "density_g_per_cm3": 7.64, "formation_energy_eV_per_atom": -2.761, "cohesive_energy_eV_per_atom": 6.41, "band_gap_eV": 4.0, "least_direct_gap_eV": 4.01, "formation_energy_with_spin_orbit_eV_per_atom": -2.75, "band_gap_with_spin_orbit_eV": 3.94, "magnetic_order": "none"}, "structure": {"cell": {"a": 10.631, "b": 10.242, "c": 7.49, "beta": 130.85}, "sites": [["K", "4e", 0, 0.201, 0.25], ["Lu", "4e", 0, 0.773, 0.25], ["W", "8f", 0.1978, 0.4994, 0.2353], ["O", "8f", 0.0219, 0.3903, 0.967], ["O", "8f", 0.1258, 0.0849, 0.6893], ["O", "8f", 0.1919, 0.4238, 0.4447], ["O", "8f", 0.2202, 0.1573, 0.1209]], "relaxed_in": "r²SCAN", "starting_structure": "a measured one from the Crystallography Open Database", "before_relaxation": {"space_group": "C2/c", "cell": {"a": 10.591, "b": 10.245, "c": 7.5, "beta": 130.73}, "sites": [["K", "4e", 0, 0.201, 0.25], ["Lu", "4e", 0, 0.7718, 0.25], ["W", "8f", 0.1971, 0.4999, 0.2356], ["O", "8f", 0.0233, 0.3894, 0.9686], ["O", "8f", 0.1266, 0.083, 0.6891], ["O", "8f", 0.1901, 0.4232, 0.4421], ["O", "8f", 0.2212, 0.1588, 0.1218]]}}, "measured": ["Measured at an unlisted temperature: a = 10.591 Å, b = 10.245 Å, c = 7.500 Å and β = 130.73° (Wang et al., Crystal Growth & Design, 2005; COD 4505086). The relaxed volume is the same. In the measured cell, the relaxed fractional coordinates put every atom within 0.03 Å of its measured place."], "notes_on_the_results": {"notes": ["Relaxed KLuW₂O₈: space group C2/c, 24 atoms in the primitive cell, 12.85 Å³ per atom, 7.64 g/cm³", "Neighbours: K has 12 O at 2.76 to 3.37 Å [2 more O at 3.85 Å]. Lu has 8 O (6 at 2.22 to 2.28 and 2 at 2.72 Å). W has 6 O at 1.79 to 2.28 Å [WO₆ octahedron, uneven bonds, angles 73 to 104°]. O1 has 2 W at 1.97 and 2.10 Å, 1 Lu at 2.24 Å and 1 K at 2.99 Å. O2 has 1 W at 1.79 Å, 1 Lu at 2.22 Å and 2 K at 2.88 and 3.37 Å. O3 has 2 W at 1.79 and 2.28 Å (134° apart) and 2 K at 2.76 and 2.79 Å. O4 has 1 W at 1.82 Å, 2 Lu at 2.28 and 2.72 Å and 1 K at 3.09 Å. The shortest W–W distance is 3.27 Å, Lu–W 3.55 Å, K–W 3.63 Å and K–Lu 3.75 Å.", "Formation energy: −2.761 eV per atom, from bcc K (space group Im-3m), hcp Lu (space group P6_3/mmc, ferromagnetic in r²SCAN, unlike the real metal; the moments lower it by about 25 meV per atom), bcc W (space group Im-3m) and O₂ molecules.", "Magnetism: no moments survive from a start with parallel spins.", "Band gap (r²SCAN): 4.00 eV, indirect, from a point near k = (0.23, 0.41, −0.17) to a point near k = (0, 0.39, 0). At their nearest, the two edges' k-points lie 0.15 Å⁻¹ apart. The least direct gap is 4.01 eV, at a point near k = (0, 0.42, 0). Here k is in the reciprocal axes of the conventional cell.", "Band gap in r²SCAN, with spin–orbit coupling: 3.94 eV, against 4.00 eV without it. With it the least direct gap is 3.96 eV.", "In r²SCAN the coupling raises the formation energy by 0.011 eV per atom, to −2.750."]}, "run_times": {"this_calculation": ["r²SCAN single point, 2 runs (24 atoms, 3×3×3 k-mesh): 8 s and 13 s (spin-polarised) on 4 vCPUs (AMD EPYC).", "r²SCAN single point (24 atoms, 5×5×5 k-mesh): 8 s on 16 vCPUs (AMD EPYC).", "r²SCAN relaxation (24 atoms, 3×3×3 k-mesh, 7 steps): 9 s on 16 vCPUs (AMD EPYC).", "r²SCAN single point with band energies, 2 runs (24 atoms, 3×3×3 k-mesh): 8 s (bands at 31 k-points) and 15 s (bands at 77 k-points) on 16 vCPUs (AMD EPYC).", "r²SCAN single point with band energies (24 atoms, 3×3×3 k-mesh, bands at 15 k-points): 11 s on 4 vCPUs (AMD EPYC).", "r²SCAN+SOC single point with band energies (24 atoms, 3×3×3 k-mesh, bands at 13 k-points): 14 s on 16 vCPUs (AMD EPYC).", "Together these used 17 vCPU-minutes."]}}